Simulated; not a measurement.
{"material": "amorphous SiO₂/largely crystalline HfO₂ with an oxide layer of 50% Ge and 50% Lu", "family": "dipole layers between amorphous silica and largely crystalline hafnia", "design": {"dopant": "Ge", "codopant": "Lu", "share": 50}, "added_cations_1e14_per_cm2": {"Ge": 3.63, "Lu": 3.63}, "method": "Learned potentials made this structure. NEP89 quenched the two films, and PET-MAD relaxed them, and then, with every mass set to 25 u, melted the middle of the stack at 5000 K, held it at 3200 K for 4.5 ps, cooled it to 1400 K in 9 ps and then to 100 K, and relaxed it. r²SCAN at 500 eV (PAW, Γ point, dipole correction) then relaxed it for up to 12 steps, towards 0.12 eV/Å. Atoms tagged 0 stayed where the potentials put them, and those tagged 2 moved as one body. The undoped stacks' and crystalline oxides' values were calculated beforehand in the DFT code, with the same PAW files. A threshold shift is the vacuum step of a blank, which is the same stack with a layer of HfO₂, less this stack's.", "check_against_measurements": "This method missed its check: for six elements, differences between mean shifts were 0.32 V off, where 0.25 was allowed and predicting no change gives 0.44. That supports a large change's direction, and not its size. The other quantities are unchecked. No measured shift was compared for Ge. No measured shift was compared for Lu.", "limits": "There is no silicon channel, gate metal or fixed charge, and the layer was put at the interface by hand. The potentials have no explicit long-range electrostatics. PET-MAD's energies favour large dipoles more than r²SCAN's do, so it probably exaggerates differences between layers. The slab's free faces can set its gap. The melt's height is fixed by an assumed volume for each oxide, which the added thickness mostly repeats.", "note": "This is one small glass. Its step scatters from glass to glass by 0.6 to 1.2 V, depending on the layer, so only the mean of many is a prediction. A state's shares are as the DFT code divides it among the atoms, and another division would give other shares.", "zero_of_the_shifts": "The blank only adds HfO₂ to HfO₂, which should shift nothing, yet its vacuum step lies 0.26 ± 0.05 V from that of the stack with no layer, for an unknown cause. So the zero of these shifts is unsure by about that much, and those from the blank were mostly more negative than the measured ones. This layer's mean shift is negative from the blank and positive from the stack with no layer, so the calculation doesn't show which way it moves a threshold.", "threshold_shift_of_all_cells_V": {"mean": -0.124, "standard_error": 0.075, "cells": 124, "mean_from_the_stack_with_no_layer": 0.142}, "r2SCAN": {"vacuum_step_hafnia_less_silica_eV": -1.883, "slab_gap_eV": 3.385, "highest_filled_state_shares": {"O": 0.92, "Si": 0.02, "Hf": 0.0, "Lu": 0.04, "Ge": 0.0}, "lowest_empty_state_shares": {"O": 0.5, "Si": 0.0, "Hf": 0.17, "Lu": 0.01, "Ge": 0.32}, "threshold_shift_V": 0.339, "largest_force_left_eV_per_angstrom": 0.11, "dopants": {"Ge": {"effective_coordination_number": 4.38, "oxygen_bond_angstrom": 1.802, "share_of_its_oxygens_on_Si": 0.31, "share_of_its_oxygens_on_Hf": 0.5}, "Lu": {"effective_coordination_number": 4.73, "oxygen_bond_angstrom": 2.16, "share_of_its_oxygens_on_Si": 0.29, "share_of_its_oxygens_on_Hf": 0.65}}, "Si_O_Si_bridges": 41, "oxygens_on_one_Si": 14, "O_O_bonds": 0}, "structure_from_the_learned_potentials": {"cell_angstrom": [10.5, 10.5, 29.0], "elements": "O Si Si Si O O O Si O O O O O O O Si O O Si Si O O Si O O Si O O Si O Si O Si O Si O O O Si O O O O O Si Si O O O Si O O O O Si O O Si O O O O O Si O Si O Si Si Si O O O O O Hf O Hf O O Hf Hf Hf Hf Hf O O O Hf O O O O Hf O Hf O O O O O O O O O O O O O Hf O Hf Hf O Hf Hf O O O O Hf Hf O O O Hf O O Hf O Hf Hf Hf O O O Hf O O O O Hf O O O O O O O Lu O Ge Lu O Lu O Ge O O Ge O Ge O O Lu O", "tags": "1110101001101010110001001000111010000111111011110110101010000101001110101111211111112121212222212212122212221221222111112111222111222211221221211111111111111111111111", "positions_angstrom": [[3.552, 2.405, 15.35], [6.509, 8.324, 10.334], [2.163, 5.848, 11.141], [6.634, 8.382, 7.395], [8.84, 0.022, 19.907], [3.826, 2.789, 8.71], [10.33, 8.833, 10.351], [9.465, 2.589, 8.163], [0.504, 2.255, 7.699], [8.971, 5.558, 12.888], [9.6, 6.209, 10.49], [0.215, 10.23, 7.656], [5.749, 9.37, 11.297], [9.564, 5.928, 5.975], [7.076, 1.083, 11.096], [0.152, 10.073, 6.021], [8.518, 2.794, 12.356], [4.809, 4.387, 10.628], [8.408, 1.641, 5.726], [4.251, 2.934, 7.17], [5.741, 6.997, 7.397], [2.674, 0.134, 14.336], [5.97, 5.375, 7.318], [7.142, 5.053, 6.254], [7.744, 7.731, 11.269], [5.689, 0.572, 5.988], [8.088, 7.968, 6.852], [10.138, 7.206, 8.286], [0.406, 10.174, 11.046], [5.625, 6.967, 10.069], [5.963, 5.377, 10.165], [8.391, 1.663, 7.361], [3.555, 3.476, 10.132], [6.766, 9.087, 8.837], [2.854, 0.858, 6.034], [1.548, 0.157, 5.362], [4.211, 0.313, 5.318], [1.19, 0.575, 9.894], [0.055, 7.334, 9.809], [7.114, 5.217, 11.29], [5.09, 3.542, 13.2], [0.441, 9.497, 15.045], [2.295, 2.952, 13.296], [4.683, 4.481, 6.871], [1.678, 9.404, 13.929], [3.007, 0.889, 15.724], [4.267, 0.348, 16.574], [9.135, 2.331, 9.735], [3.076, 2.492, 6.109], [8.605, 1.732, 11.177], [10.09, 6.722, 17.975], [6.43, 4.784, 8.754], [1.26, 9.697, 12.379], [9.149, 4.119, 7.766], [8.381, 6.225, 11.524], [2.651, 0.53, 7.644], [3.494, 6.322, 11.859], [9.586, 7.378, 6.752], [9.504, 0.503, 5.327], [8.792, 3.213, 5.327], [6.974, 1.133, 5.137], [3.452, 2.216, 11.108], [6.045, 9.573, 6.482], [6.183, 0.192, 12.139], [5.433, 1.809, 7.024], [8.686, 4.574, 6.272], [9.654, 0.542, 11.556], [7.162, 0.358, 15.007], [0.004, 5.7, 13.47], [1.196, 0.878, 8.278], [6.516, 1.872, 15.19], [10.424, 8.464, 5.855], [8.743, 7.42, 20.128], [8.255, 7.162, 15.954], [6.403, 4.301, 17.01], [10.089, 7.779, 15.976], [10.132, 1.324, 22.048], [3.066, 0.793, 19.698], [4.603, 7.455, 20.225], [1.658, 0.928, 16.586], [6.815, 0.744, 19.835], [10.178, 1.716, 19.765], [10.117, 9.014, 19.586], [5.225, 9.116, 17.328], [6.632, 5.103, 23.436], [1.568, 2.466, 20.242], [4.883, 9.055, 23.801], [6.751, 1.865, 18.155], [4.883, 7.687, 22.33], [9.979, 9.3, 17.527], [3.128, 3.853, 21.85], [6.632, 6.571, 22.042], [10.135, 3.852, 21.853], [10.131, 5.102, 23.439], [3.13, 1.324, 22.045], [10.257, 0.47, 16.509], [4.879, 3.806, 23.801], [1.384, 9.052, 23.802], [3.332, 7.914, 17.1], [10.131, 6.572, 22.046], [4.91, 1.328, 20.349], [1.384, 3.805, 23.813], [1.381, 0.995, 23.863], [8.382, 0.998, 23.862], [1.252, 7.86, 20.131], [8.378, 6.25, 23.86], [6.639, 3.851, 21.853], [4.883, 0.996, 23.855], [4.838, 6.999, 15.209], [4.882, 2.437, 22.329], [6.639, 9.1, 21.847], [8.065, 3.424, 18.049], [1.381, 7.687, 22.327], [1.381, 6.248, 23.86], [8.382, 7.689, 22.328], [0.355, 4.902, 17.006], [8.311, 2.458, 20.161], [4.902, 4.441, 19.661], [1.055, 5.549, 12.285], [1.302, 6.601, 16.241], [10.132, 10.349, 23.433], [2.969, 7.591, 19.128], [9.673, 1.916, 17.852], [6.553, 9.708, 15.963], [3.134, 6.572, 22.046], [6.634, 10.352, 23.432], [10.134, 9.101, 21.846], [3.452, 2.366, 18.46], [6.58, 6.162, 16.084], [6.65, 5.365, 14.259], [1.381, 2.44, 22.337], [8.384, 2.441, 22.334], [3.131, 10.348, 23.432], [8.387, 3.806, 23.811], [6.288, 9.693, 18.835], [0.44, 4.568, 14.606], [3.131, 5.101, 23.437], [6.635, 1.323, 22.042], [4.854, 0.842, 12.819], [4.884, 6.249, 23.863], [8.385, 9.055, 23.803], [3.058, 4.004, 19.624], [3.131, 9.1, 21.845], [7.094, 10.373, 13.448], [2.535, 8.048, 14.217], [1.586, 6.95, 10.098], [1.734, 3.625, 16.573], [5.876, 7.146, 17.752], [9.048, 4.248, 16.535], [4.71, 5.676, 13.376], [10.406, 7.159, 14.118], [2.156, 3.77, 14.858], [5.13, 2.487, 16.901], [3.169, 5.254, 14.851], [6.085, 6.108, 19.631], [0.951, 0.095, 19.592], [9.417, 5.914, 19.382], [8.734, 0.628, 15.327], [2.303, 4.483, 10.228], [3.01, 7.003, 15.582], [7.887, 5.09, 19.202], [3.898, 2.31, 12.788], [2.444, 5.641, 18.761], [10.299, 4.367, 19.013], [7.188, 3.417, 13.777], [3.545, 9.601, 18.867]]}, "structure_after_r2SCAN": {"cell_angstrom": [10.5, 10.5, 29.0], "elements": "O Si Si Si O O O Si O O O O O O O Si O O Si Si O O Si O O Si O O Si O Si O Si O Si O O O Si O O O O O Si Si O O O Si O O O O Si O O Si O O O O O Si O Si O Si Si Si O O O O O Hf O Hf O O Hf Hf Hf Hf Hf O O O Hf O O O O Hf O Hf O O O O O O O O O O O O O Hf O Hf Hf O Hf Hf O O O O Hf Hf O O O Hf O O Hf O Hf Hf Hf O O O Hf O O O O Hf O O O O O O O Lu O Ge Lu O Lu O Ge O O Ge O Ge O O Lu O", "tags": "1110101001101010110001001000111010000111111011110110101010000101001110101111211111112121212222212212122212221221222111112111222111222211221221211111111111111111111111", "positions_angstrom": [[3.635, 2.774, 15.378], [6.504, 8.408, 10.358], [2.174, 5.971, 11.088], [6.634, 8.382, 7.395], [8.899, 0.373, 19.783], [3.826, 2.789, 8.71], [10.317, 8.922, 10.37], [9.465, 2.589, 8.163], [0.504, 2.255, 7.699], [9.013, 5.729, 12.944], [9.58, 6.33, 10.509], [0.215, 10.23, 7.656], [5.775, 9.51, 11.299], [9.564, 5.928, 5.975], [7.136, 1.215, 11.064], [0.152, 10.073, 6.021], [8.63, 2.925, 12.311], [4.816, 4.428, 10.582], [8.408, 1.641, 5.726], [4.251, 2.934, 7.17], [5.741, 6.997, 7.397], [2.771, 0.515, 14.257], [5.97, 5.375, 7.318], [7.142, 5.053, 6.254], [7.711, 7.825, 11.34], [5.689, 0.572, 5.988], [8.088, 7.968, 6.852], [10.138, 7.206, 8.286], [0.432, 10.265, 11.039], [5.66, 7.013, 10.106], [5.985, 5.414, 10.166], [8.391, 1.663, 7.361], [3.526, 3.568, 10.084], [6.766, 9.087, 8.837], [2.854, 0.858, 6.034], [1.548, 0.157, 5.362], [4.211, 0.313, 5.318], [1.207, 0.634, 9.883], [0.048, 7.431, 9.802], [7.143, 5.274, 11.322], [5.044, 3.85, 13.146], [0.538, 9.872, 14.931], [2.319, 3.252, 13.367], [4.683, 4.481, 6.871], [1.806, 9.742, 13.87], [3.11, 1.236, 15.675], [4.377, 0.667, 16.486], [9.189, 2.362, 9.731], [3.076, 2.492, 6.109], [8.675, 1.816, 11.179], [10.14, 7.335, 18.035], [6.43, 4.784, 8.754], [1.393, 9.883, 12.312], [9.149, 4.119, 7.766], [8.39, 6.341, 11.566], [2.651, 0.53, 7.644], [3.507, 6.438, 11.803], [9.586, 7.378, 6.752], [9.504, 0.503, 5.327], [8.792, 3.213, 5.327], [6.974, 1.133, 5.137], [3.311, 2.384, 11.136], [6.045, 9.573, 6.482], [6.207, 0.373, 12.106], [5.433, 1.809, 7.024], [8.686, 4.574, 6.272], [9.69, 0.616, 11.594], [7.258, 0.699, 14.927], [0.08, 5.936, 13.465], [1.196, 0.878, 8.278], [6.578, 2.202, 15.07], [10.424, 8.464, 5.855], [8.737, 7.882, 20.096], [8.326, 7.594, 15.801], [6.543, 4.655, 17.004], [10.157, 8.187, 15.832], [10.179, 1.795, 21.964], [3.135, 1.18, 19.631], [4.686, 7.864, 20.144], [1.752, 1.282, 16.518], [6.886, 1.124, 19.776], [10.244, 1.999, 19.693], [10.168, 9.344, 19.383], [5.364, 9.457, 17.275], [6.679, 5.574, 23.353], [1.617, 2.843, 20.145], [4.93, 9.526, 23.718], [6.873, 2.233, 18.11], [4.93, 8.158, 22.247], [10.022, 9.766, 17.362], [3.174, 4.323, 21.767], [6.678, 7.042, 21.958], [10.182, 4.323, 21.77], [10.178, 5.572, 23.356], [3.177, 1.794, 21.962], [10.331, 0.923, 16.378], [4.926, 4.276, 23.718], [1.431, 9.522, 23.719], [3.494, 8.249, 17.084], [10.178, 7.042, 21.963], [4.972, 1.688, 20.297], [1.431, 4.276, 23.73], [1.428, 1.465, 23.78], [8.428, 1.469, 23.778], [1.311, 8.267, 20.07], [8.425, 6.72, 23.777], [6.686, 4.321, 21.77], [4.93, 1.467, 23.772], [4.973, 7.353, 15.177], [4.929, 2.908, 22.246], [6.686, 9.571, 21.764], [8.191, 3.846, 18.044], [1.428, 8.157, 22.244], [1.428, 6.719, 23.777], [8.429, 8.159, 22.245], [0.601, 5.43, 17.154], [8.412, 2.854, 20.092], [4.888, 4.868, 19.58], [1.065, 5.683, 12.236], [1.389, 7.09, 16.23], [10.179, 10.819, 23.35], [3.038, 8.02, 19.092], [9.776, 2.349, 17.774], [6.719, 10.111, 15.985], [3.18, 7.043, 21.962], [6.681, 10.822, 23.349], [10.181, 9.572, 21.763], [3.568, 2.732, 18.396], [6.731, 6.499, 16.014], [6.698, 5.607, 14.238], [1.428, 2.91, 22.254], [8.431, 2.912, 22.251], [3.178, 10.819, 23.349], [8.434, 4.277, 23.728], [6.334, 10.071, 18.813], [0.554, 4.902, 14.661], [3.178, 5.571, 23.354], [6.682, 1.793, 21.959], [4.937, 1.16, 12.735], [4.93, 6.719, 23.78], [8.432, 9.526, 23.72], [3.063, 4.39, 19.485], [3.178, 9.571, 21.762], [7.099, 10.568, 13.432], [2.691, 8.415, 14.202], [1.59, 7.086, 10.067], [1.842, 4.034, 16.66], [6.071, 7.5, 17.693], [9.231, 4.883, 16.711], [4.759, 6.01, 13.366], [10.521, 7.44, 14.017], [2.233, 4.11, 14.918], [5.292, 2.837, 16.834], [3.249, 5.613, 14.881], [6.163, 6.482, 19.586], [1.017, 0.43, 19.478], [9.494, 6.391, 19.399], [8.833, 1.036, 15.162], [2.323, 4.637, 10.133], [3.138, 7.373, 15.567], [8.006, 5.481, 19.263], [3.88, 2.58, 12.767], [2.464, 6.053, 18.614], [10.514, 4.956, 19.123], [7.183, 3.697, 13.541], [3.598, 9.989, 18.796]]}, "run_times": ["melt and quench of 2 cells with the learned potential PET-MAD, 64 runs (166 atoms): 2,081 to 5,269 s each on 4 vCPUs (AMD EPYC, Intel Xeon).", "r²SCAN relaxation, 128 runs (166 atoms): 111 to 739 s each on 16 vCPUs (AMD EPYC, Intel Xeon).", "HSE06 single point, 4 runs (166 atoms): 415 to 2,049 s each on 16 vCPUs (AMD EPYC, Intel Xeon)."]}